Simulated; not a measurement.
{"formula": "WMo", "space_group": "Fd-3m", "property": "core-level binding energy in X-ray photoemission", "of": {"line": "Mo 3d5/2"}, "method": {"name": "HSE06 without the valence electrons' spin–orbit coupling, with a core electron lifted to the Fermi level on one atom in a supercell of 32 atoms, and the valence electrons relaxed (ΔSCF)", "program": "dft", "known_error": "In our tests without moments, this calculation in HSE06 put 15 measured lines of elements past Ti too low by 0.4 to 2.8 eV, so only differences between one element's crystals should be set against measurements."}, "notes": ["The energies are the calculation's own, with no measured line to set their scale. In the supercell, the DFT code's search for a lower state of the electrons was off. Satellites, vibrations and surfaces are left out."], "structure": {"origin_choice": 2, "cell": {"a": 6.32}, "sites": [["W", "8a", 0.125, 0.125, 0.125], ["Mo", "8b", 0.375, 0.375, 0.375]], "relaxed_in": "r²SCAN", "starting_structure": "an ordered model of a disordered alloy, made by putting other elements into a structure from the Materials Project or the Crystallography Open Database and relaxing it with the learned potential PET-OMat"}, "values": {"binding_energy_from_the_fermi_level_eV": 227.02, "counted_from": "the Fermi level"}, "ground_state": {"method": "r²SCAN", "program": "dft", "energy_above_hull_meV_per_atom": 7, "magnetic_order": "none"}, "notes_on_the_results": {"notes": ["The same calculation in plain r²SCAN gives 228.47 eV. Part of that difference is the core's own, and alike in all of the element's crystals.", "The remaining notes are on the crystal's structure and ground state.", "The crystal lies 7 meV per atom above another structure of this formula, one from OQMD in space group Pm-3m."]}, "run_times": {"this_property": ["HSE06 single point (4 atoms, 8×8×8 k-mesh): 17 s on 16 vCPUs (AMD EPYC).", "HSE06 ΔSCF core-level binding energy from a ground state and a spin-polarised core-hole run (32 atoms, 4×4×4 k-mesh): 66 min on 16 vCPUs (AMD EPYC).", "r²SCAN single point (4 atoms, 8×8×8 k-mesh): 4 s on 4 vCPUs (AMD EPYC).", "r²SCAN ΔSCF core-level binding energy from a ground state and a spin-polarised core-hole run (32 atoms, 4×4×4 k-mesh): 51 s on 16 vCPUs (AMD EPYC).", "Together these used 18 vCPU-hours."]}}